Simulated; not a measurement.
{"formula": "GdBe2B4O8(BO3)", "space_group": "Pna2_1", "property": "Bader charges", "method": {"name": "r²SCAN, with Bader's analysis of the density", "program": "our DFT code", "known_error": "In our tests on over 100 crystals, our DFT code's and VASP's mean charges of an element differed by 0.01 e in the median, and by about 0.3 e at most, in perchlorates, where our DFT code's match a calculation with all the electrons."}, "notes": ["Sites are numbered by element in the order of the structure's list, and are given only where an element's atoms differ by 0.05 e or more.", "A Bader charge is not an oxidation state: in a salt it's usually smaller, and in an alloy it also counts how the atoms share the space.", "Our own script averages the atoms' charges, and gives any maximum of the density on a bond between two like atoms of a non-metal or metalloid to those atoms.", "The remaining notes are on the crystal's structure and ground state.", "The gap in r²SCAN is typically 20 to 30% too narrow, by our tests.", "r²SCAN can choose the wrong magnetic order, or give one to a crystal that really has none."], "caution": "The crystal's structure or ground state is in some doubt; see the notes after the results.", "values": {"mean_charges_e": {"Gd": 2.29, "Be": 1.76, "B": 2.43, "O": -1.63}, "charges_of_unlike_sites_e": {"O1": -1.61, "O2": -1.63, "O3": -1.54, "O4": -1.63, "O5": -1.61, "O6": -1.63, "O7": -1.64, "O8": -1.61, "O9": -1.69, "O10": -1.69, "O11": -1.69}, "mean_basin_volumes_Å3": {"Gd": 14.8, "Be": 1.3, "B": 1.5, "O": 14.7}}, "structure": {"cell": {"a": 25.759, "b": 4.342, "c": 6.7}, "sites": [["Gd", "4a", 0.0805, 0.139, 0.0011], ["Be", "4a", 0.2075, 0.3353, 0.139], ["Be", "4a", 0.2097, 0.8321, 0.9158], ["B", "4a", 0.0035, 0.4578, 0.412], ["B", "4a", 0.0577, 0.9686, 0.431], ["B", "4a", 0.1302, 0.8509, 0.6595], ["B", "4a", 0.1315, 0.6247, 0.3301], ["B", "4a", 0.2485, 0.8207, 0.2796], ["O", "4a", 0.0109, 0.7733, 0.4432], ["O", "4a", 0.0439, 0.272, 0.3513], ["O", "4a", 0.0456, 0.6355, 0.9443], ["O", "4a", 0.0838, 0.0019, 0.6232], ["O", "4a", 0.0934, 0.8384, 0.2831], ["O", "4a", 0.1474, 0.4211, 0.1913], ["O", "4a", 0.1513, 0.6472, 0.5229], ["O", "4a", 0.1512, 0.9095, 0.8408], ["O", "4a", 0.2173, 0.9701, 0.1439], ["O", "4a", 0.2209, 0.4709, 0.9143], ["O", "4a", 0.2483, 0.5064, 0.2803]], "relaxed_in": "r²SCAN", "starting_structure": "a measured one from the Crystallography Open Database"}, "ground_state": {"method": "r²SCAN", "program": "our DFT code", "energy_above_hull_meV_per_atom": 0, "magnetic_order": "ferromagnetic", "kind_of_order_is_decided_in_this_method": false}, "notes_on_the_results": {"notes": ["The remaining notes are on the crystal's structure and ground state.", "The magnetic order is undecided, since the lowest states are too close to rank with confidence."]}, "run_times": {"this_property": ["Our DFT code, r²SCAN single point with Bader charges (76 atoms, 48 k-points, spin-polarised): 6.8 min on 16 vCPUs (AMD EPYC)."]}}